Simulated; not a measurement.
{"formula": "YScMg2Pd4", "space_group": "R-3m", "property": "relaxed structure and formation energy", "method": {"name": "r²SCAN", "program": "dft", "known_error": "On alloys and other crystals with few anions or none in our tests, it missed measured formation enthalpies by 0.05 eV per atom and volumes by 1.5% on average. Its competing phases and elements may have used any of our builds. Put on one zero, their energies agreed within 0.13 meV per atom in nine of ten, but about one magnetic run in fifty ended in another state."}, "notes": ["A learned potential took the relaxation's first steps, and DFT finished it. No distortion of lower symmetry was looked for, except any that an order of spins or orbitals brings, so the crystal may be unstable against one.", "The hull is built from a list of measured and predicted phases of these elements, in the same method. Most of those were relaxed by a learned potential and then loosely by DFT, which in a few left the potential's cell as it was.", "In our tests the cohesive energies of 22 transition metals missed by 0.4 eV per atom on average, and a compound carries its elements' errors in proportion.", "The states at the Fermi level are averaged over about 0.1 eV.", "A label such as Pd1 counts that element's sites, in the structure's order.", "Our list of phases has no other structure of this formula, so none was compared."], "values": {"formation_energy_eV_per_atom": -0.806, "energy_above_hull_meV_per_atom": 20, "cohesive_energy_eV_per_atom": 4.3, "band_gap_eV": 0.0, "states_at_fermi_level_per_eV_per_atom": 0.51, "unenhanced_sommerfeld_coefficient_mJ_per_K2_per_mol_of_atoms": 1.2, "density_g_per_cm3": 7.04, "volume_Å3_per_atom": 17.93, "magnetic_order": "none", "dimensions_of_bonding": 3, "is_polar": false, "nearest_neighbours_Å": {"Sc–Pd": 2.73, "Mg–Pd": 2.77, "Y–Pd": 2.9}, "neighbours": {"Y": "8 Pd (6 at 2.90 and 2 at 2.95 Å) and 6 Mg at 3.34 Å", "Sc": "8 Pd (2 at 2.73 and 6 at 2.82 Å) and 6 Mg at 3.26 Å", "Mg": "8 Pd at 2.77 to 3.13 Å, 3 Sc at 3.26 Å and 3 Y at 3.34 Å", "Pd1": "4 Mg (1 at 2.77 and 3 at 2.84 Å), 3 Sc at 2.82 Å, 1 Y at 2.95 Å and 6 Pd (3 at 3.23 and 3 at 3.24 Å)", "Pd2": "1 Sc at 2.73 Å, 4 Mg (3 at 2.81 and 1 at 3.13 Å), 3 Y at 2.90 Å and 3 Pd at 3.24 Å"}, "lowest_mixture_of_other_formulas": [{"formula": "ScMg2Pd3", "space_group": "Cmmm", "share_of_atoms": 0.75, "formation_energy_eV_per_atom": -0.795, "structure_is_from": "Alexandria"}, {"formula": "YPd", "space_group": "Cmcm", "share_of_atoms": 0.25, "formation_energy_eV_per_atom": -0.921, "structure_is_from": "the Materials Project"}], "energy_above_that_mixture_meV_per_atom": 20}, "structure": {"cell": {"a": 4.631, "c": 23.171}, "sites": [["Y", "3a", 0, 0, 0], ["Sc", "3b", 0, 0, 0.5], ["Mg", "6c", 0, 0, 0.2471], ["Pd", "6c", 0, 0, 0.1275], ["Pd", "6c", 0, 0, 0.382]], "relaxed_in": "r²SCAN", "before_relaxation": {"source": "a calculated one from the Alexandria database", "space_group": "R-3m", "cell": {"a": 4.661, "c": 23.357}, "sites": [["Y", "3a", 0, 0, 0], ["Sc", "3b", 0, 0, 0.5], ["Mg", "6c", 0, 0, 0.2473], ["Pd", "6c", 0, 0, 0.1273], ["Pd", "6c", 0, 0, 0.3821]]}}, "notes_on_the_results": {"notes": ["The formation energy is relative to hcp Y (ferromagnetic in r²SCAN, unlike the real metal; the moments lower that metal by about 40 meV per Y atom), hcp Sc (ferromagnetic in r²SCAN, unlike the real metal; the moments lower that metal by about 40 meV per Sc atom), hcp Mg and fcc Pd (ferromagnetic in r²SCAN, unlike the real metal; the moments lower that metal by about 10 meV per Pd atom).", "No lower state came from starting with parallel spins."]}, "run_times": {"relaxation_and_ground_state": ["The learned potential PET-MAD, first guess at the structure, which DFT may not use (8 atoms): 11 s on 4 vCPUs (AMD EPYC).", "r²SCAN single point, 5 runs (8 atoms): from 8 s (64 k-points, spin-polarised) to 17 s (784 k-points) on 4 vCPUs (AMD EPYC), summing to 59 s.", "r²SCAN relaxation (8 atoms, 256 k-points, 5 steps): 16 s on 4 vCPUs (AMD EPYC).", "r²SCAN relaxation (8 atoms, 784 k-points, 5 steps): 12 s on 16 vCPUs (AMD EPYC).", "r²SCAN single point with band energies (8 atoms, 338 k-points, bands at 154 k-points): 28 s on 4 vCPUs (AMD EPYC).", "Together these used 11 vCPU-minutes."]}}